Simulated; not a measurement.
{"formula": "BaNiO3", "space_group": "P6_3/mmc", "property": "point defect", "of": {"defect": "C on O's site"}, "method": {"name": "HSE06 supercell at one k-point, with the atoms held where r²SCAN left them after a search in PBEsol, and corrected for its size", "program": "VASP 6.6.1, with our DFT code for the band gap and the permittivities, and pydefect 0.10.1 for the correction", "known_error": "Only two deep acceptors' levels were checked, which were 0.06 and 0.13 eV deeper than measured."}, "notes": ["Charges from +2 to −2 were calculated, in a supercell of 60 atoms whose images lie 9.6 Å apart. There, at one mean-value k-point, away from Γ, VASP relaxed 13 defect structures with PBEsol, and then, with r²SCAN, the best at each charge that the defect held. A relaxation stops, often at its first step in the second functional, once it is predicted to gain under 4 meV more in the first or 8 meV in the second, and that gain is counted. One that runs out of steps may have up to 50 meV left. The size correction (after Kumagai and Oba) uses a static permittivity of 12 to 103 by axis.", "In such a compound of Ni, HSE06's gap may be too wide as well as too narrow, and the levels' depths err with it.", "The remaining notes are on the crystal's structure and ground state.", "The gap in r²SCAN is typically 20 to 30% too narrow, by our tests."], "caution": "Some of these results are doubtful; see the notes after them.", "structure": {"cell": {"a": 5.65, "c": 4.779}, "sites": [["Ba", "2c", "1/3", "2/3", 0.25], ["Ni", "2a", 0, 0, 0], ["O", "6h", 0.8533, 0.7066, 0.25]], "relaxed_in": "r²SCAN", "starting_structure": "a calculated one from the Materials Project"}, "values": {"host_band_gap_eV": 3.25, "stable_charges": null, "transition_levels": [{"charges": "+1/0", "above_valence_band_eV": null, "below_conduction_band_eV": null}]}, "ground_state": {"method": "r²SCAN", "program": "our DFT code", "energy_above_hull_meV_per_atom": 0, "magnetic_order": "none"}, "notes_on_the_results": {"notes": ["VASP then ran HSE06 on two of the defect's structures and on the perfect cell, with the atoms held. Those are the states that were stable in r²SCAN or might become so, and the hybrid hasn't tested any other charge. The valence-band top is the perfect cell's highest level, moved by r²SCAN's step from its k-point to the true top, and the gap of 3.3 eV is HSE06's by our DFT code.", "In a hybrid, at least one of this crystal's defects came out stable throughout the gap with its spin spread over many atoms. So the host's own atoms probably take moments in any cell that has spin, which then lies far too low beside those that were run without it. No charge or level here is settled.", "As the Fermi level rises through the gap, the defect's charge seems to go from +1 to 0. (+1/0) isn't settled: at a charge of 0, a further electron may well be held like the one before it, but this method can't show by how much. It isn't known whether the defect can turn negative.", "Counting from the valence-band top, the study from r²SCAN's energies, in the same gap, has (+1/0) not settled.", "At a charge of +1, with one unpaired electron and 78% of the atoms' spin on two Ni and two O, it has 1 O at 1.19 Å and 2 Ni at 1.78 Å, where O had 2 Ni at 1.87 Å, and lies 2.3 Å off the site, and one O atom has moved 0.9 Å away from the defect's site.", "At a charge of +1, HSE06 leaves a force of 1.6 eV/Å, net of any in the perfect cell, on an atom, so that state might gain up to some tenths of an eV by relaxing.", "These further numbers aren't settled. By HSE06's own states, at +1 and 0, (+1/0) lies 0.15 eV inside the conduction band.", "At a charge of +1 it has moved so far that it is really an interstitial beside a vacancy. Only the nearest neighbours are listed, so longer bonds may be left out. The host's Ni may turn high-spin beside a defect, which wasn't sought, so lower states may have been missed.", "The remaining notes are on the crystal's structure and ground state.", "The crystal's relaxation began in space group P6_3mc with 10 atoms in the primitive cell, and ended within 0.03 Å of the higher symmetry of space group P6_3/mmc."]}, "run_times": {"this_property": ["Our DFT code, r²SCAN single point (10 atoms, 80 k-points): 7 s on 4 vCPUs (AMD EPYC).", "Our DFT code, HSE06 single point with band energies (10 atoms, 80 k-points, bands at 2 k-points): 26 s on 16 vCPUs (AMD EPYC).", "Our DFT code, r²SCAN single point with band energies (10 atoms, 150 k-points, bands at 4 k-points): 11 s on 4 vCPUs (AMD EPYC).", "Our DFT code, r²SCAN DFPT Γ-point phonons, permittivity and Born charges with their ground state (10 atoms, 150 k-points, further k-points of its own for the field's response): 18 s on 16 vCPUs (AMD EPYC).", "Our DFT code, r²SCAN DFPT Γ-point phonons with their ground state (10 atoms, 576 k-points): 32 s on 16 vCPUs (AMD EPYC).", "pydefect, finite-size charge corrections, 13 runs: 2 to 3 s each on 4 vCPUs, summing to 28 s.", "Its runs, timed or not, include those on the perfect crystal, and the semilocal search for the defect's structures."]}}